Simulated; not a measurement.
{"series": "β-Hydride elimination from tBu in Zr(tBu)Z3, in the gas", "what_changes": "the ligand Z, which stays", "about": "These values are gathered from the members' own records, and the series may have further members that aren't given here. A pair of members is compared in the methods that have both. The methods disagree on it if two put it in opposite orders, each by more than any stated margin, and it's otherwise too close to tell if one is within that margin. Signs are counted likewise. A percentage is null where the mean size is within the margin. Agreement between methods doesn't show that they're right.", "quantities": [{"quantity": "the reaction's enthalpy at 298 K, in kJ/mol", "methods_and_checks": ["Single points, in Gaussian bases, on PBE0-D3(BJ) structures, with shared vibrational and spin–orbit terms. CCSD(T) is in a triple-zeta basis, with MP2's correction to quadruple zeta. A member may never have been made. The check that follows covers only the members that are marked as within it. On 16 measured enthalpies of reductive elimination (of H2, CH4, SiH4 or a halogen, mostly from groups 13 and 14), ωB97M-V is off by a mean of 11 kJ/mol (3.7%), and passes the marks that were set beforehand."], "members": [{"member": "Zr(tBu)4 (Z = tBu, tert-butyl)", "ωB97M-V": 88.0, "PBE0-D3(BJ)": 95.9, "r²SCAN-D4": 83.6, "ωB97M(2)": 87.2}, {"member": "Zr(tBu)Cl3 (Z = Cl)", "ωB97M-V": 116.5, "PBE0-D3(BJ)": 131.8, "r²SCAN-D4": 125.9, "ωB97M(2)": 122.3, "CCSD(T)": 120.8}, {"member": "Zr(tBu)(NMe2)3 (Z = NMe2, dimethylamido)", "ωB97M-V": 86.1, "PBE0-D3(BJ)": 98.4, "r²SCAN-D4": 89.6, "ωB97M(2)": 88.6, "CCSD(T)": 89.4}, {"member": "Zr(tBu)(OMe)3 (Z = OMe, methoxo)", "ωB97M-V": 89.3, "PBE0-D3(BJ)": 102.7, "r²SCAN-D4": 97.8, "ωB97M(2)": 93.1, "CCSD(T)": 94.3}], "agreement": {"margin": 4.0, "all methods": {"on_each_member's_sign": {"agree": 4, "disagree": 0}, "on_each_pair's_order": {"agree": 3, "disagree": 0, "too_close_to_tell": 3}}, "PBE0-D3(BJ) against ωB97M-V": {"on_each_member's_sign": {"agree": 4, "disagree": 0}, "on_each_pair's_order": {"agree": 3, "disagree": 0, "too_close_to_tell": 3}, "mean_difference": 12.2, "mean_absolute_difference_as_percent_of_the_mean_size": 12.9, "mean_absolute_difference_in_changes_between_members_as_percent_of_their_mean_size": 25.2}, "r²SCAN-D4 against ωB97M-V": {"on_each_member's_sign": {"agree": 4, "disagree": 0}, "on_each_pair's_order": {"agree": 3, "disagree": 0, "too_close_to_tell": 3}, "mean_difference": 4.25, "mean_absolute_difference_as_percent_of_the_mean_size": 6.8, "mean_absolute_difference_in_changes_between_members_as_percent_of_their_mean_size": 50.2}, "ωB97M(2) against ωB97M-V": {"on_each_member's_sign": {"agree": 4, "disagree": 0}, "on_each_pair's_order": {"agree": 3, "disagree": 0, "too_close_to_tell": 3}, "mean_difference": 2.82, "mean_absolute_difference_as_percent_of_the_mean_size": 3.4, "mean_absolute_difference_in_changes_between_members_as_percent_of_their_mean_size": 22.8}, "CCSD(T) against ωB97M-V": {"on_each_member's_sign": {"agree": 3, "disagree": 0}, "on_each_pair's_order": {"agree": 2, "disagree": 0, "too_close_to_tell": 1}, "mean_difference": 4.2, "mean_absolute_difference_as_percent_of_the_mean_size": 4.3, "mean_absolute_difference_in_changes_between_members_as_percent_of_their_mean_size": 5.6}}}, {"quantity": "the saddle point's enthalpy over the separate reactants at 298 K, in kJ/mol", "methods_and_checks": ["Single points, in Gaussian bases, on PBE0-D3(BJ) structures, with shared vibrational and spin–orbit terms. CCSD(T) is in a triple-zeta basis, with MP2's correction to quadruple zeta. A member may never have been made. The check that follows covers only the members that are marked as within it. A check on 9 measured activation energies (of β-hydride elimination from alkyls of B, Al and Ga, and of the decay of SiH4, Si2H6 and GeH4) missed its marks, as only 5 gave a saddle in PBE0. With ωB97M-V added for such saddles, 9 of the same cases give one, and ωB97M-V is off by a mean of 10 kJ/mol (6.3%), and most on Si2H6, whose saddle lies under its products. Its changes between like molecules are 83% off, and too few are clear for a verdict."], "members": [{"member": "Zr(tBu)4 (Z = tBu, tert-butyl)", "ωB97M-V": 137.7, "PBE0-D3(BJ)": 144.4, "r²SCAN-D4": 136.4, "ωB97M(2)": 139.0}, {"member": "Zr(tBu)Cl3 (Z = Cl)", "ωB97M-V": 118.5, "PBE0-D3(BJ)": 119.6, "r²SCAN-D4": 115.3, "ωB97M(2)": 122.5, "CCSD(T)": 121.7}, {"member": "Zr(tBu)(NMe2)3 (Z = NMe2, dimethylamido)", "ωB97M-V": 127.9, "PBE0-D3(BJ)": 125.9, "r²SCAN-D4": 119.2, "ωB97M(2)": 131.2, "CCSD(T)": 131.0}, {"member": "Zr(tBu)(OMe)3 (Z = OMe, methoxo)", "ωB97M-V": 137.0, "PBE0-D3(BJ)": 135.5, "r²SCAN-D4": 125.8, "ωB97M(2)": 141.2, "CCSD(T)": 140.7}], "agreement": {"margin": 4.0, "all methods": {"on_each_member's_sign": {"agree": 4, "disagree": 0}, "on_each_pair's_order": {"agree": 4, "disagree": 0, "too_close_to_tell": 2}}, "PBE0-D3(BJ) against ωB97M-V": {"on_each_member's_sign": {"agree": 4, "disagree": 0}, "on_each_pair's_order": {"agree": 5, "disagree": 0, "too_close_to_tell": 1}, "mean_difference": 1.08, "mean_absolute_difference_as_percent_of_the_mean_size": 2.2, "mean_absolute_difference_in_changes_between_members_as_percent_of_their_mean_size": 43.0}, "r²SCAN-D4 against ωB97M-V": {"on_each_member's_sign": {"agree": 4, "disagree": 0}, "on_each_pair's_order": {"agree": 4, "disagree": 0, "too_close_to_tell": 2}, "mean_difference": -6.1, "mean_absolute_difference_as_percent_of_the_mean_size": 4.7, "mean_absolute_difference_in_changes_between_members_as_percent_of_their_mean_size": 52.8}, "ωB97M(2) against ωB97M-V": {"on_each_member's_sign": {"agree": 4, "disagree": 0}, "on_each_pair's_order": {"agree": 5, "disagree": 0, "too_close_to_tell": 1}, "mean_difference": 3.2, "mean_absolute_difference_as_percent_of_the_mean_size": 2.5, "mean_absolute_difference_in_changes_between_members_as_percent_of_their_mean_size": 14.1}, "CCSD(T) against ωB97M-V": {"on_each_member's_sign": {"agree": 3, "disagree": 0}, "on_each_pair's_order": {"agree": 3, "disagree": 0}, "mean_difference": 3.33, "mean_absolute_difference_as_percent_of_the_mean_size": 2.6, "mean_absolute_difference_in_changes_between_members_as_percent_of_their_mean_size": 3.2}}}]}